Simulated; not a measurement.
{"formula": "CuScO2", "space_group": "P6_3/mmc", "property": "point defect", "of": {"defect": "C on O's site"}, "method": {"name": "HSE06 supercell at one k-point, with the atoms held where r²SCAN left them after a search in PBEsol, and corrected for its size", "program": "VASP 6.6.1, with our DFT code for the band gap and the permittivities, and pydefect 0.10.1 for the correction", "known_error": "Only two deep acceptors' levels were checked, which were 0.06 and 0.13 eV deeper than measured."}, "notes": ["Charges from +2 to −2 were calculated, in a supercell of 72 atoms whose images lie 9.6 Å apart. There, at one mean-value k-point, away from Γ, VASP relaxed 14 defect structures with PBEsol, and then, with r²SCAN, the best at each charge that the defect held. A relaxation stops, often at its first step in the second functional, once it is predicted to gain under 4 meV more in the first or 8 meV in the second, and that gain is counted. One that runs out of steps may have up to 50 meV left. The size correction (after Kumagai and Oba) uses a static permittivity of 8.0 to 14.7 by axis.", "VASP then ran HSE06 on six of the defect's structures and on the perfect cell, with the atoms held. Those are the states that were stable in r²SCAN or might become so, and the hybrid hasn't tested any other charge. The valence-band top is the perfect cell's highest level, moved by r²SCAN's step from its k-point to the true top, and the gap of 3.7 eV is HSE06's by our DFT code.", "Each charge's spin was chosen in PBEsol, at a k-point that splits degenerate levels, so a higher one may be the true one. Only the nearest neighbours are listed, so longer bonds may be left out.", "The remaining notes are on the crystal's structure and ground state.", "r²SCAN binds monovalent Cu in oxides too weakly against divalent Cu and the metal, by about 0.1 eV for each Cu atom in our test against measurement. So it makes Cu₂O unstable against CuO and Cu, though the real one is stable.", "r²SCAN puts Cu's and Ag's filled d levels too high, so such a compound's gap is typically 0.8 to 1.5 eV too narrow, and can close."], "caution": "Some of these results are doubtful; see the notes after them.", "values": {"host_band_gap_eV": 3.67, "stable_charges": [1, 0, -1, -2], "transition_levels": [{"charges": "+1/0", "above_valence_band_eV": 0.3, "below_conduction_band_eV": 3.36}, {"charges": "0/-1", "above_valence_band_eV": 1.77, "below_conduction_band_eV": 1.9}, {"charges": "-1/-2", "above_valence_band_eV": 2.39, "below_conduction_band_eV": 1.28}]}, "structure": {"cell": {"a": 3.216, "c": 11.351}, "sites": [["Cu", "2c", "1/3", "2/3", 0.25], ["Sc", "2a", 0, 0, 0], ["O", "4f", "1/3", "2/3", 0.0895]], "relaxed_in": "r²SCAN", "starting_structure": "a measured one from the Crystallography Open Database"}, "ground_state": {"method": "r²SCAN", "program": "our DFT code", "energy_above_hull_meV_per_atom": 12, "magnetic_order": "none"}, "notes_on_the_results": {"notes": ["As the Fermi level rises through the gap, the defect's charge goes from +1 to 0, then −1, then −2. (+1/0) lies 0.30 eV above the valence-band top and 3.36 eV below the conduction-band bottom. (0/−1) lies 1.77 eV above the valence-band top and 1.90 eV below the conduction-band bottom. (−1/−2) lies 2.39 eV above the valence-band top and 1.28 eV below the conduction-band bottom.", "Counting from the valence-band top, the study from r²SCAN's energies, in the same gap, has (+2/0) at 0.23 eV; (0/−1) at 1.75 eV; (−1/−2) at 2.34 eV. Not all of that study's levels are settled.", "At a charge of −2, it has 1 Cu at 1.77 Å and 3 Sc at 2.11 Å, where O had 1 Cu at 1.82 Å and 3 Sc at 2.12 Å. At a charge of −1, with one unpaired electron and 44% of the atoms' spin on one C, it has 1 Cu at 1.76 Å and 3 Sc at 2.15 to 2.20 Å, where O had 1 Cu at 1.82 Å and 3 Sc at 2.12 Å. At a charge of 0, with two unpaired electrons and 49% of the atoms' spin on one C, it has 1 Cu at 1.75 Å and 3 Sc at 2.29 Å, where O had 1 Cu at 1.82 Å and 3 Sc at 2.12 Å. At a charge of +1, with three unpaired electrons and 51% of the atoms' spin on one C and one Cu, it has 1 Cu at 1.75 Å and 3 Sc at 2.32 Å, where O had 1 Cu at 1.82 Å and 3 Sc at 2.12 Å, and lies 0.3 Å off the site.", "HSE06 often makes so wide a gap too narrow, by a few tenths of an eV or, in the widest, by over 2 eV, so levels may lie further from one edge or both than is given, and one just inside the true gap may be missed."]}, "run_times": {"this_property": ["Our DFT code, r²SCAN single point (8 atoms, 98 k-points): 5 s on 4 vCPUs (AMD EPYC).", "Our DFT code, HSE06 single point with band energies (8 atoms, 98 k-points, bands at 4 k-points): 30 s on 16 vCPUs (AMD EPYC).", "Our DFT code, r²SCAN single point with band energies (8 atoms, 243 k-points, bands at 4 k-points): 5 s on 4 vCPUs (AMD EPYC).", "Our DFT code, r²SCAN DFPT Γ-point phonons, permittivity and Born charges with their ground state (8 atoms, 243 k-points, further k-points of its own for the field's response): 18 s on 16 vCPUs (AMD EPYC).", "pydefect, finite-size charge corrections, 25 runs: 2 to 4 s each on 4 vCPUs, summing to 69 s.", "Its runs, timed or not, include those on the perfect crystal, and the semilocal search for the defect's structures."]}}